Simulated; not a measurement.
{"formula": "La6CmO12", "space_group": "R-3", "property": "band gap", "method": {"name": "HSE06, without phonons or spin–orbit coupling, but for the values that name the coupling", "program": "dft", "known_error": "We have no test on such magnets, and in our tests on four magnetic dioxides of actinides HSE06 missed the measured gap by 0.3 eV on average."}, "notes": ["The least direct gap is taken within one spin.", "HSE06's band edges were sought on its k-mesh, at points where the ground state's bands lie at or near their edges, and where its own levels pointed to a narrower gap. So a place that symmetry doesn't fix is usually taken from those bands, and is only rough.", "That is with the moments along c, and is only an estimate, since a magnet's band edges may be other states in the two methods.", "Coordinates of k are in the reciprocal axes of the conventional cell.", "The remaining notes are on the crystal's structure and ground state.", "Nearly all the compounds of Cm from which the hull is built are copies of like elements' compounds, so a missing competing phase is likelier than usual.", "A partly filled 5f shell has several states in r²SCAN, and a calculation can end in one that is up to 0.1 eV per atom above the lowest, with another gap and another ranking of the magnetic orders.", "The ground state's moments on curium are the spins alone, without the orbital moments that spin–orbit coupling brings. The real moments on curium, and their order, may be quite different, or they may vanish.", "r²SCAN puts the filled 5f levels of curium too high and the empty ones too low, so the real gap may be much wider than r²SCAN's, as it was by 1.5 to 2 eV in our tests of three dioxides.", "r²SCAN can choose the wrong magnetic order, or give one to a crystal that really has none."], "caution": "The crystal's structure or ground state is in some doubt; see the notes after the results.", "values": {"band_gap_eV": 1.79, "gap_type": "indirect, but nearly direct", "valence_top_at": "near k = (0.4, 0.24, 0.09)", "conduction_bottom_at": "zone-boundary point k = (0.5, 0.5, 0)", "least_direct_gap_eV": 1.81, "least_direct_gap_at": "zone-boundary point k = (0.5, 0.5, 0)", "band_gap_with_spin_orbit_eV": 1.83}, "structure": {"cell": {"a": 10.453, "c": 10.002}, "sites": [["La", "18f", 0.0447, 0.2538, 0.6465], ["Cm", "3a", 0, 0, 0], ["O", "18f", 0.0356, 0.2265, 0.4036], ["O", "18f", 0.0438, 0.1911, 0.8933]], "relaxed_in": "r²SCAN", "starting_structure": "a guess, made by putting other elements into another crystal's structure, with its cell estimated from like compounds, by learned potentials and a fit to DFT's volumes"}, "ground_state": {"method": "r²SCAN", "program": "dft", "energy_above_hull_meV_per_atom": 0, "band_gap_eV": 0.96, "band_gap_with_spin_orbit_eV": 1.01, "magnetic_order": "ferromagnetic", "kind_of_order_is_decided_in_this_method": false}, "notes_on_the_results": {"notes": ["At their nearest, the two edges' k-points lie 0.23 Å⁻¹ apart.", "Both edges belong to the majority spin.", "The gap with spin–orbit coupling is HSE06's, plus the 0.04 eV that the coupling adds to the gap in r²SCAN on this structure.", "The remaining notes are on the crystal's structure and ground state.", "The magnetic order is undecided, since the lowest states are too close to rank with confidence.", "The gap depends on the order: in r²SCAN and on the same k-points, another state, with opposed spins and no net moment, has a gap that is 0.20 eV wider."]}, "run_times": {"this_property": ["HSE06 single point with band energies (19 atoms, 3×3×3 k-mesh, bands at 5 k-points, spin-polarised): 5.9 min on 16 vCPUs (Intel Xeon).", "PBEsol+U single point, 2 runs (19 atoms, 3×3×3 k-mesh, spin-polarised): 20 s each on 4 vCPUs (Intel Xeon).", "PBEsol+U search for the lowest filling of the orbitals (19 atoms, 3×3×3 k-mesh, spin-polarised, light settings): 3.2 min on 4 vCPUs (Intel Xeon).", "HSE06 single point (19 atoms, 3×3×3 k-mesh, spin-polarised): 2.1 min on 16 vCPUs (Intel Xeon).", "Together these used 2.4 vCPU-hours."]}}